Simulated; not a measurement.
{"formula": "Zr2Cu2Ag", "space_group": "P4/mbm", "property": "Bader charges", "method": {"name": "r²SCAN, with Bader's analysis of the density", "program": "our DFT code", "known_error": "In our tests on over 100 crystals, our DFT code's and VASP's mean charges of an element differed by 0.01 e in the median, and by about 0.3 e at most, in perchlorates, where our DFT code's match a calculation with all the electrons."}, "notes": ["A Bader charge is not an oxidation state: in a salt it's usually smaller, and in an alloy it also counts how the atoms share the space.", "Our own script averages the atoms' charges, and gives any maximum of the density on a bond between two like atoms of a non-metal or metalloid to those atoms.", "Electrons between the atoms, as in an electride, count as an atom's unless the density has a maximum there."], "values": {"mean_charges_e": {"Zr": 1.56, "Cu": -1.15, "Ag": -0.83}, "mean_basin_volumes_Å3": {"Zr": 14.8, "Cu": 17.5, "Ag": 22.1}}, "structure": {"cell": {"a": 7.051, "c": 3.487}, "sites": [["Zr", "4g", 0.1697, 0.6697, 0], ["Cu", "4h", 0.3744, 0.8744, 0.5], ["Ag", "2b", 0, 0, 0.5]], "relaxed_in": "r²SCAN", "starting_structure": "a calculated one from the Alexandria database"}, "ground_state": {"method": "r²SCAN", "program": "our DFT code", "energy_above_hull_meV_per_atom": 44, "magnetic_order": "none"}, "run_times": {"this_property": ["Our DFT code, r²SCAN single point with Bader charges (10 atoms, 504 k-points): 30 s on 4 vCPUs (AMD EPYC)."]}}